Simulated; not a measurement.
{"formula": "Mg8Bi", "space_group": "I4/mmm", "property": "optical response and colour of a metal", "method": {"name": "r²SCAN", "program": "dft", "known_error": "In our tests on 21 metals, its reflectance near 633 nm missed the measured one by 4 percentage points in the median, but by 19 to 28 in copper, TiN and AuAl₂, and in an earlier test by 38 in VN."}, "notes": ["The spectrum is that of independent particles, without local fields or spin–orbit coupling. The free electrons' damping isn't calculated, but taken as 0.1 eV. The transitions between bands are smeared by 0.1 eV, and their lifetimes, which would smooth peaks and dips, are left out.", "A reflectance is a flat surface's at normal incidence, and the colour is that of its mirror reflection in daylight. They and ε are means over polarisations. The film is free-standing and has that mean ε, and the sunlight is AM1.5G. The sphere is far smaller than the wavelength, and a value for a range is a mean over photon energy.", "The lowest plasmon is taken as the first energy at which ε₁ rises through zero with an ε₂ under 2, or under 5 if that zero is sharp. The strongest peak of energy loss can lie far higher. Over 8 eV ε₁ often grazes zero, so the plasmon can be many eV wide, and another zero could have counted. Its energy hasn't been tested against measurement."], "values": {"unscreened_plasma_energy_of_free_electrons_eV": 6.0, "least_unscreened_plasma_energy_over_polarisations_eV": 5.69, "polarisation_of_plasmon_and_onset": "along c", "lowest_plasmon_eV": 11.46, "interband_onset_eV": null, "reflectance_percent": {"450 nm": 82, "550 nm": 81, "633 nm": 82, "650 nm": 83}, "permittivity_at_633_nm": {"ε1": -25, "ε2": 15}, "interband_ε2": {"0.5 eV": 179, "0.75 eV": 93, "1 eV": 55, "1.25 eV": 33, "1.5 eV": 22, "2 eV": 14, "3 eV": 5.8, "5 eV": 1.3}, "plasmonic_quality_−ε1/ε2_at_633_nm": 1.7, "colour_CIELAB": {"L*": 92, "a*": 0, "b*": 0, "C*": 0}, "sunlight_absorbed_by_an_opaque_piece_percent": 16, "daylight_through_a_10_nm_film_percent": 22, "width_of_hyperbolic_range_eV": 0.0, "absorption_of_a_small_sphere_in_water_um2_per_um3": {"400 to 700 nm": 9.0, "700 to 1350 nm": 1.8}, "mean_interband_ε2_from_800_to_2500_nm": 65}, "structure": {"cell": {"a": 9.771, "c": 4.417}, "sites": [["Mg", "8h", 0.3293, 0.3293, 0], ["Mg", "8i", 0.3367, 0, 0], ["Bi", "2a", 0, 0, 0]], "relaxed_in": "r²SCAN", "starting_structure": "a calculated one from the Alexandria database"}, "ground_state": {"method": "r²SCAN", "program": "dft", "energy_above_hull_meV_per_atom": 61, "magnetic_order": "none"}, "notes_on_the_results": {"notes": ["The free electrons' plasma energy is 6.00 eV (5.7 across c and 6.6 along c). The plasmon is given for light polarised along c, where the crystal conducts best. With the transitions between bands, the lowest plasmon lies at 11.46 eV, where that polarisation's ε₁ rises through zero and ε₂, with the free electrons' part, is 0.10.", "For light polarised along c, the ε₂ of the transitions between bands is already over 1 at 0.3 eV, the lowest energy that is looked at, so no onset is given. A clear window, in which it stays under 1 just above the plasmon, is looked for only where the plasmon lies under 5 eV.", "At 633 nm, depending on the polarisation, it reflects 84% across c and 79% along c, a contrast of 6 points by the unrounded values.", "The absorption of a small sphere of it in water has no strong, clear peak between 0.5 and 5 eV, but rises to 255 μm² per μm³ by 5 eV. The sphere's plasmon needs ε₁ near −3.5 and a small ε₂."]}, "run_times": {"this_property": ["r²SCAN single point with independent-particle optics (9 atoms, 320 k-points, 80-point k-mesh for the optics, 110 bands, k·p interpolation between the k-points): 56 s on 4 vCPUs (AMD EPYC)."]}}